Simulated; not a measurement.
{"series": "A molecule breaks one of a surface atom's bonds (the etchant: HF; the surface: α-cristobalite SiO₂(101) with 4.9 single silanols per nm²; the site: 1; the bond: to *O (a back bond); the atom's end groups: F₃; the atom's bonds to the solid: 1; the earlier steps: 2 × HF)", "what_changes": "the proton's relay", "about": "These values are gathered from the members' own records, and the series may have further members that aren't given here. A pair of members is compared in the methods that have both. The methods disagree on it if two put it in opposite orders, each by more than any stated margin, and it's otherwise too close to tell if one is within that margin. Signs are counted likewise. A percentage is null where the mean size is within the margin. Agreement between methods doesn't show that they're right.", "quantities": [{"quantity": "the barrier from the lowest earlier minimum on the surface to the saddle, in eV"}, {"quantity": "the largest rise on the whole way from the reactants to the products, any desorption included, in eV"}, {"quantity": "the saddle's energy from the gas, in eV"}, {"quantity": "the adsorption energy, in eV", "methods_and_checks": ["Plane-wave PAW DFT on slabs in the DFT code, with no zero-point terms. A learned potential proposed the structures, r²SCAN+rVV10 converged them, and any other method is a single point on those. Where 17 saddles from the same search were set against experiments, mostly for small molecules on silicon and metals, r²SCAN+rVV10's energy from the gas was off by 0.38 eV on average (70% of their mean size), and too low in 16. Against seven measured activation energies of eliminations from silanes, halodisilanes and germanes in the gas, r²SCAN+rVV10 with zero-point terms was off by 0.18 eV on average (8%), and missed our mark on the changes between like reactions (0.28 eV off, or about 100% of their mean size). On those molecules ωB97M-V (7%) and CCSD(T) (5%) met our marks. The highest step of one atom's removal didn't predict the measured activation energies of eight whole etches of Si and SiO₂, and missed our mark. Three of those, all by halogens or their atoms, had a stage for which no path to a stable product was found, and the other five were off by 0.8 eV on average (about 80%). RPBE has no dispersion term, so can put a state that dispersion binds, as it does a large adsorbed molecule, far too high. The methods' agreement is therefore also counted without it. A value “on a cluster” is a hybrid's on the slab, corrected to the named method on a cluster that is cut from it, and so isn't independent of that hybrid's."], "members": [{"member": "HF", "note": "Its own record lists a doubt. Its path starts after some of the surface's atoms have changed their bonds, whose barrier wasn't calculated.", "r²SCAN+rVV10": -1.36, "CCSD(T) on a cluster": -1.13, "HSE06-D3(BJ)": -1.22, "rev-vdW-DF2": -1.26, "RPBE": -0.69, "ωB97M-V": -1.16}, {"member": "H₂O", "r²SCAN+rVV10": -1.37, "CCSD(T) on a cluster": -1.13, "HSE06-D3(BJ)": -1.28, "rev-vdW-DF2": -1.29, "RPBE": -0.72, "ωB97M-V": -1.17}, {"member": "NH₃", "note": "Its own record lists a doubt. In its adsorbed complex a proton is shared or has passed to a base.", "r²SCAN+rVV10": -1.95, "CCSD(T) on a cluster": -1.59, "HSE06-D3(BJ)": -1.75, "rev-vdW-DF2": -1.81, "RPBE": -0.85, "ωB97M-V": -1.7}, {"member": "a group of the surface", "r²SCAN+rVV10": -0.72, "CCSD(T) on a cluster": -0.62, "HSE06-D3(BJ)": -0.66, "rev-vdW-DF2": -0.67, "RPBE": -0.43, "ωB97M-V": -0.63}, {"member": "none", "r²SCAN+rVV10": -0.74, "CCSD(T) on a cluster": -0.6, "HSE06-D3(BJ)": -0.64, "rev-vdW-DF2": -0.69, "RPBE": -0.38, "ωB97M-V": -0.62}], "agreement": {"margin": 0.03, "all methods but CCSD(T) on a cluster and RPBE": {"on_each_member's_sign": {"agree": 5, "disagree": 0}, "on_each_pair's_order": {"agree": 8, "disagree": 0, "too_close_to_tell": 2}}, "all methods": {"on_each_member's_sign": {"agree": 5, "disagree": 0}, "on_each_pair's_order": {"agree": 8, "disagree": 0, "too_close_to_tell": 2}}, "HSE06-D3(BJ) against r²SCAN+rVV10": {"on_each_member's_sign": {"agree": 5, "disagree": 0}, "on_each_pair's_order": {"agree": 8, "disagree": 0, "too_close_to_tell": 2}, "mean_difference": 0.118, "mean_absolute_difference_as_percent_of_the_mean_size": 9.6, "mean_absolute_difference_in_changes_between_members_as_percent_of_their_mean_size": 10.7}, "rev-vdW-DF2 against r²SCAN+rVV10": {"on_each_member's_sign": {"agree": 5, "disagree": 0}, "on_each_pair's_order": {"agree": 8, "disagree": 0, "too_close_to_tell": 2}, "mean_difference": 0.084, "mean_absolute_difference_as_percent_of_the_mean_size": 6.8, "mean_absolute_difference_in_changes_between_members_as_percent_of_their_mean_size": 7.4}, "ωB97M-V against r²SCAN+rVV10": {"on_each_member's_sign": {"agree": 5, "disagree": 0}, "on_each_pair's_order": {"agree": 8, "disagree": 0, "too_close_to_tell": 2}, "mean_difference": 0.172, "mean_absolute_difference_as_percent_of_the_mean_size": 14.0, "mean_absolute_difference_in_changes_between_members_as_percent_of_their_mean_size": 12.9}, "CCSD(T) on a cluster against r²SCAN+rVV10": {"on_each_member's_sign": {"agree": 5, "disagree": 0}, "on_each_pair's_order": {"agree": 8, "disagree": 0, "too_close_to_tell": 2}, "mean_difference": 0.214, "mean_absolute_difference_as_percent_of_the_mean_size": 17.4, "mean_absolute_difference_in_changes_between_members_as_percent_of_their_mean_size": 20.1}, "RPBE against r²SCAN+rVV10": {"on_each_member's_sign": {"agree": 5, "disagree": 0}, "on_each_pair's_order": {"agree": 8, "disagree": 0, "too_close_to_tell": 2}, "mean_difference": 0.614, "mean_absolute_difference_as_percent_of_the_mean_size": 50.0, "mean_absolute_difference_in_changes_between_members_as_percent_of_their_mean_size": 62.5}}}, {"quantity": "the reaction energy, in eV", "methods_and_checks": ["Plane-wave PAW DFT on slabs in the DFT code, with no zero-point terms. A learned potential proposed the structures, r²SCAN+rVV10 converged them, and any other method is a single point on those. Where 17 saddles from the same search were set against experiments, mostly for small molecules on silicon and metals, r²SCAN+rVV10's energy from the gas was off by 0.38 eV on average (70% of their mean size), and too low in 16. Against seven measured activation energies of eliminations from silanes, halodisilanes and germanes in the gas, r²SCAN+rVV10 with zero-point terms was off by 0.18 eV on average (8%), and missed our mark on the changes between like reactions (0.28 eV off, or about 100% of their mean size). On those molecules ωB97M-V (7%) and CCSD(T) (5%) met our marks. The highest step of one atom's removal didn't predict the measured activation energies of eight whole etches of Si and SiO₂, and missed our mark. Three of those, all by halogens or their atoms, had a stage for which no path to a stable product was found, and the other five were off by 0.8 eV on average (about 80%). RPBE has no dispersion term, so can put a state that dispersion binds, as it does a large adsorbed molecule, far too high. The methods' agreement is therefore also counted without it. A value “on a cluster” is a hybrid's on the slab, corrected to the named method on a cluster that is cut from it, and so isn't independent of that hybrid's. A relay comes back unchanged, so it can't change this energy. Any differences here only show which forms of the surface and the product each case's search found."], "members": [{"member": "HF", "note": "Its own record lists a doubt. Its path starts after some of the surface's atoms have changed their bonds, whose barrier wasn't calculated. It's to the lowest product found. The path's own is -0.11 eV in r²SCAN+rVV10.", "r²SCAN+rVV10": -0.2, "CCSD(T) on a cluster": -0.12, "HSE06-D3(BJ)": -0.11, "rev-vdW-DF2": -0.22, "RPBE": -0.52, "ωB97M-V": -0.13}, {"member": "H₂O", "note": "It's to the lowest product found. The path's own is -0.11 eV in r²SCAN+rVV10.", "r²SCAN+rVV10": -0.2, "CCSD(T) on a cluster": -0.12, "HSE06-D3(BJ)": -0.11, "rev-vdW-DF2": -0.23, "RPBE": -0.52, "ωB97M-V": -0.13}, {"member": "NH₃", "note": "Its own record lists a doubt. In its adsorbed complex a proton is shared or has passed to a base.", "r²SCAN+rVV10": -0.16, "CCSD(T) on a cluster": -0.09, "HSE06-D3(BJ)": -0.07, "rev-vdW-DF2": -0.19, "RPBE": -0.47, "ωB97M-V": -0.1}, {"member": "a group of the surface", "note": "It's to the lowest product found. The path's own is -0.14 eV in r²SCAN+rVV10.", "r²SCAN+rVV10": -0.2, "CCSD(T) on a cluster": -0.13, "HSE06-D3(BJ)": -0.11, "rev-vdW-DF2": -0.22, "RPBE": -0.52, "ωB97M-V": -0.13}, {"member": "none", "note": "It's to the lowest product found. The path's own is -0.12 eV in r²SCAN+rVV10.", "r²SCAN+rVV10": -0.2, "CCSD(T) on a cluster": -0.12, "HSE06-D3(BJ)": -0.11, "rev-vdW-DF2": -0.22, "RPBE": -0.52, "ωB97M-V": -0.13}], "agreement": {"margin": 0.03, "all methods but CCSD(T) on a cluster and RPBE": {"on_each_member's_sign": {"agree": 5, "disagree": 0}, "on_each_pair's_order": {"agree": 0, "disagree": 0, "too_close_to_tell": 10}}, "all methods": {"on_each_member's_sign": {"agree": 5, "disagree": 0}, "on_each_pair's_order": {"agree": 0, "disagree": 0, "too_close_to_tell": 10}}, "HSE06-D3(BJ) against r²SCAN+rVV10": {"on_each_member's_sign": {"agree": 5, "disagree": 0}, "on_each_pair's_order": {"agree": 4, "disagree": 0, "too_close_to_tell": 6}, "mean_difference": 0.09, "mean_absolute_difference_as_percent_of_the_mean_size": 46.9, "mean_absolute_difference_in_changes_between_members_as_percent_of_their_mean_size": null}, "rev-vdW-DF2 against r²SCAN+rVV10": {"on_each_member's_sign": {"agree": 5, "disagree": 0}, "on_each_pair's_order": {"agree": 1, "disagree": 0, "too_close_to_tell": 9}, "mean_difference": -0.024, "mean_absolute_difference_as_percent_of_the_mean_size": 12.5, "mean_absolute_difference_in_changes_between_members_as_percent_of_their_mean_size": null}, "ωB97M-V against r²SCAN+rVV10": {"on_each_member's_sign": {"agree": 5, "disagree": 0}, "on_each_pair's_order": {"agree": 0, "disagree": 0, "too_close_to_tell": 10}, "mean_difference": 0.068, "mean_absolute_difference_as_percent_of_the_mean_size": 35.4, "mean_absolute_difference_in_changes_between_members_as_percent_of_their_mean_size": null}, "CCSD(T) on a cluster against r²SCAN+rVV10": {"on_each_member's_sign": {"agree": 5, "disagree": 0}, "on_each_pair's_order": {"agree": 1, "disagree": 0, "too_close_to_tell": 9}, "mean_difference": 0.076, "mean_absolute_difference_as_percent_of_the_mean_size": 39.6, "mean_absolute_difference_in_changes_between_members_as_percent_of_their_mean_size": null}, "RPBE against r²SCAN+rVV10": {"on_each_member's_sign": {"agree": 5, "disagree": 0}, "on_each_pair's_order": {"agree": 4, "disagree": 0, "too_close_to_tell": 6}, "mean_difference": -0.318, "mean_absolute_difference_as_percent_of_the_mean_size": 165.6, "mean_absolute_difference_in_changes_between_members_as_percent_of_their_mean_size": null}}}]}